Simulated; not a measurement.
{"fragment": "Hf(HCl)(NH)Cl3", "formula": "HfH2NCl4", "face": "HfN(100)", "about": "Part of a network of reactions for the thermal atomic layer deposition of HfN on itself. The slab was cut from the crystal at rev-vdW-DF2's lattice (a = 4.529 Å), and is 6.9 Å thick, with its lowest 50% of atoms held and Hf and N outermost. In rev-vdW-DF2 it had the lowest surface energy of 6 endings with the film's own formula, of 6 low-index faces that aren't polar, each in its smallest cell. In rev-vdW-DF2's tests of this slab with Cl, CO and an adatom, a finer k-mesh than the energies' moved an energy of adsorption by up to 0.02 eV (1.1%), a wider cell (where the site was the same) by 0.01 eV (0.6%), and more held layers by 0.07 eV (3.0%), where the percentages are of those energies' mean size. Its low work function can bring the program's warning of density in the vacuum, but 7.5 Å more vacuum moved the energies of NH₃, NH₂ and Br by at most 0.001 eV (0.1% of their binding). Vibrations are taken on a rigid slab, so by the reduced mass the stretch of a bond to one of its N, other than H's, can be a quarter or more too low.", "method": "Plane-wave PAW DFT. rev-vdW-DF2 made the structures and vibrations, from starts that learned potentials proposed, and r²SCAN+rVV10, optB88-vdW and RPBE are single points on those structures. optB88-vdW is close kin to rev-vdW-DF2, so their agreement shows little, and RPBE has no dispersion, so it binds large fragments too weakly. A star marks what is adsorbed. Each fragment is alone in its cell on a clean face, where a film that grows is crowded and rough. Energies are electronic, with no zero-point energy unless they say so. The slab is Hf40N40, with its lowest 40 atoms held, in a cell of 1.03 nm² by 25 Å, with a dipole correction. Its k-mesh is 2×2 shifted for structures and 3×3 for energies, which are extrapolated from a Gaussian smearing of 0.2 eV. Each energy had a search for lower electronic states. rev-vdW-DF2's also tested for a magnet, and the other methods have spin only where it found one. Free molecules and solids were relaxed in rev-vdW-DF2 too, in cells and meshes of their own, and each method has one cutoff for them and the slab. Atoms count as bonded within 1.22 times the sum of their covalent radii plus 0.1 Å, and hollows of different stacking aren't told apart. Wavenumbers are with the slab held still, so by the reduced mass the stretch of a bond to one of its atoms is too low, by up to about half where that atom is much the lighter.", "search": "The learned potential PET-MAD relaxed 112 starts, which were made by docking it at random sites. It then tried 96 changes to the lowest. Another learned potential relaxed 144 more starts. DFT relaxed 3 of the proposed structures.", "known_errors": ["Against 9 binding energies of H, O and small molecules on Ru, Rh and Ir, derived from measurements, the mean absolute error was 0.33 eV (29% of the mean size) in rev-vdW-DF2, 0.49 (43%) in r²SCAN+rVV10, 0.33 (29%) in optB88-vdW and 0.29 (25%) in RPBE. In rev-vdW-DF2, all of them were too strong. RPBE's error is mostly that of NH₃ and two alkanes, which it binds too weakly or not at all. In rev-vdW-DF2, 7 differences between them of over 0.2 eV (0.61 on average) were 25% off, and 100% had the right sign. So rev-vdW-DF2 missed our pass mark (0.2 eV and 25%, with differences under 50% off and 85% right in sign). Trends between faces are barely tested. No measured case had a halogen, a precursor or a large ligand, or was on Mo or a compound.", "In all 26 whole reactions that were checked against tabulated enthalpies (of metal halides, carbonyls and RuO₄), all four methods put the way from the gaseous precursor to the film too far uphill, by a mean 1.6 to 1.9 eV a molecule (47% to 57% of the mean size). Their spread doesn't show this error, and how it's shared among the steps is unknown.", "A random 75 early fragments were searched again, about three times as hard and from another seed. In rev-vdW-DF2 that found a state over 0.1 eV lower (3% of a mean formation energy) in 6 of them, by at most 0.8 eV. The larger ones among them had had about 50 to 65 starts on PET-MAD, where later ones have 112."], "first_starts_that_became_something_else_on_PET-MAD": {"Hf(NH)Cl4* + H*": 42, "Hf(NH2)Cl4*": 15, "Hf(NH)Cl3* + HCl*": 7, "Hf(NH2)Cl3* + Cl*": 3, "others": 5}, "formation_energy_eV": {"reaction": "Hf(solid) + 4 HCl(g) + NH3(g) → Hf(HCl)(NH)Cl3* + 2.5 H2(g)", "rev-vdW-DF2": -9.45, "r²SCAN+rVV10": -10.45, "optB88-vdW": -10.0, "RPBE": -7.43, "range": "3.02 eV, 32% of their mean size (1.00 eV without RPBE)", "signs": "agree"}, "in_rev-vdW-DF2": {"bonded": "Hf to 4 Hf and 1 N; Cl to 1 Hf (×3); N to 1 Hf", "bonds_to_the_slab_Å": {"Hf1–N(s)": [2.13], "Hf1–Hf(s)": [3.08, 3.24, 3.26, 3.32], "Cl4–Hf(s)": [2.61], "Cl5–Hf(s)": [2.63], "Cl6–Hf(s)": [2.61], "N7–Hf(s)": [2.12]}, "own_bonds_Å": {"Hf1–Cl2": 2.86, "Cl2–H3": 1.3, "Hf1–Cl4": 2.63, "Hf1–Cl5": 2.55, "Hf1–Cl6": 2.53, "Hf1–N7": 1.99, "N7–H8": 1.02}, "bader_charge_e": -1.17, "bader_charges_e": {"Hf1": 2.06, "Cl2": -0.29, "H3": 0.31, "Cl4": -0.73, "Cl5": -0.72, "Cl6": -0.71, "N7": -1.43, "H8": 0.35}, "work_function_eV": {"clean": 2.87, "with_it": 3.13}, "d_band_centre_of_the_bonded_atoms_when_clean_eV": 1.44, "largest_move_of_a_slab_atom_Å": 0.24, "wavenumbers_cm-1": "48 49 68 76 81 117 119 122 158 161 180 187 200 209 236 248 266 360 441 456 600 637 2736 3429", "structure_Å": "Hf1 0.00 0.00 2.23; Cl2 -0.14 -0.06 5.08; H3 -0.63 -1.27 5.04; Cl4 2.33 -1.18 2.58; Cl5 -0.97 -2.33 2.58; Cl6 1.26 2.16 2.57; N7 -1.78 0.87 2.20; H8 -2.47 1.20 2.88; Hf(s) 1.15 2.01 -0.03; Hf(s) 2.18 -1.10 -0.02; Hf(s) -1.98 0.98 0.09; Hf(s) -0.93 -2.15 -0.04; N(s) 0.09 -0.06 0.10"}, "doubts": ["Some of these results are doubtful; see the notes after them."], "notes_on_the_results": {"doubts": ["In DFT 1 of its 3 starts didn't stay whole, and the lowest of those became Hf(NH2)Cl4*, so this minimum may be a high and short-lived one, whose energy is no guide to how strongly the face binds it."]}, "run_times": ["a search for a fragment's poses with the learned potential PET-MAD (88 atoms): 908 s on 16 vCPUs (Intel Xeon).", "relaxations with a learned potential, and not DFT (88 atoms): 28 s on one shared H100.", "rev-vdW-DF2 relaxation of a slab, 4 runs (80 to 88 atoms): 41 to 671 s each on 16 vCPUs (AMD EPYC, Intel Xeon).", "rev-vdW-DF2 single point on a slab, with a search for lower electronic states, 3 runs (80 to 88 atoms): 50 to 641 s each on 16 vCPUs (AMD EPYC, Intel Xeon).", "r²SCAN+rVV10 single point on a slab, with a search for lower electronic states, 2 runs (80 to 88 atoms): 185 to 238 s each on 16 vCPUs (AMD EPYC).", "optB88-vdW single point on a slab, with a search for lower electronic states, 2 runs (80 to 88 atoms): 68 to 189 s each on 16 vCPUs (AMD EPYC, Intel Xeon).", "RPBE single point on a slab, with a search for lower electronic states, 2 runs (80 to 88 atoms): 60 to 73 s each on 16 vCPUs (AMD EPYC).", "rev-vdW-DF2 force constants of an adsorbate by finite differences in the DFT code, 2 runs (88 atoms): 634 to 915 s each on 16 vCPUs (AMD EPYC)."]}